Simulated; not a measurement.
{"formula": "La2Pd4SnP3", "space_group": "P-4m2", "property": "relaxed structure and formation energy", "method": {"name": "r²SCAN", "program": "dft", "known_error": "On compounds other than oxides and halides in our tests, it missed measured formation enthalpies by 0.06 eV per atom and volumes by 1.6% on average. Its competing phases and elements may have used any of our builds. Put on one zero, their energies agreed within 0.13 meV per atom in nine of ten, but about one magnetic run in fifty ended in another state."}, "notes": ["A learned potential took the relaxation's first steps, and DFT finished it. No distortion of lower symmetry was looked for, except any that an order of spins or orbitals brings, so the crystal may be unstable against one.", "The values with spin–orbit coupling rest on a further run, with no atom moved. All the others leave it out.", "The hull is built from a list of measured and predicted phases of these elements, in the same method. Most of those were relaxed by a learned potential and then loosely by DFT, which in a few left the potential's cell as it was.", "In our tests the cohesive energies of 22 transition metals missed by 0.4 eV per atom on average, and a compound carries its elements' errors in proportion.", "The states at the Fermi level are averaged over about 0.1 eV.", "A label such as Pd1 counts that element's sites, in the structure's order.", "Our list of phases has no other structure of this formula, so none was compared.", "r²SCAN puts grey tin, the reference for Sn, about 0.1 eV per atom too far below white tin, the metal (against the real difference in Mehl et al., arXiv:2010.07168). So a metal's formation energy can be about 0.1 eV too high for each Sn atom, as our fit to measured intermetallics also finds, with a wide scatter. That changes its energy above the hull only where elemental Sn is a competing phase."], "values": {"formation_energy_eV_per_atom": -0.984, "energy_above_hull_meV_per_atom": 111, "cohesive_energy_eV_per_atom": 4.75, "band_gap_eV": 0.0, "states_at_fermi_level_per_eV_per_atom": 0.4, "unenhanced_sommerfeld_coefficient_mJ_per_K2_per_mol_of_atoms": 0.94, "density_g_per_cm3": 7.95, "volume_Å3_per_atom": 19.11, "magnetic_order": "none", "formation_energy_with_spin_orbit_eV_per_atom": -0.982, "band_gap_with_spin_orbit_eV": 0.0, "states_at_fermi_level_with_spin_orbit_per_eV_per_atom": 0.4, "dimensions_of_bonding": 3, "is_polar": false, "nearest_neighbours_Å": {"Pd–P": 2.38, "Pd–Sn": 2.65, "La–P": 3.19}, "neighbours": {"La": "6 P (4 at 3.19 and 2 at 3.57 Å), 8 Pd at 3.25 Å and 2 Sn at 3.57 Å [1 more P at 3.84 Å]", "Pd1 and Pd2": "4 P at 2.52 Å, 4 Pd at 2.99 Å and 4 La at 3.25 Å [PdP₄ tetrahedron, angles 107 to 114°]", "Pd3": "3 P (1 at 2.38 and 2 at 2.65 Å), 2 Sn at 2.65 Å and 4 La at 3.25 Å", "Sn": "4 Pd at 2.65 Å, 4 P at 2.99 Å and 4 La at 3.57 Å", "P1": "4 Pd at 2.65 Å, 4 Sn at 2.99 Å and 4 La at 3.57 Å [distorted PPd₄Sn₄La₄ cuboctahedron]", "P2": "5 Pd (1 at 2.38 and 4 at 2.52 Å) and 4 La at 3.19 Å"}, "lowest_mixture_of_other_formulas": [{"formula": "La2Pd4P3", "space_group": "I-4m2", "share_of_atoms": 0.643, "formation_energy_eV_per_atom": -1.188, "structure_is_by_analogy": true}, {"formula": "PdSn", "space_group": "Pnma", "share_of_atoms": 0.2, "formation_energy_eV_per_atom": -0.503, "structure_is_from": "the Materials Project"}, {"formula": "LaP", "space_group": "Fm-3m", "share_of_atoms": 0.114, "formation_energy_eV_per_atom": -1.823, "structure_is_from": "the Materials Project"}, {"formula": "PdP2", "space_group": "C2/c", "share_of_atoms": 0.043, "formation_energy_eV_per_atom": -0.497, "structure_is_from": "the Materials Project"}], "energy_above_that_mixture_meV_per_atom": 111}, "structure": {"cell": {"a": 4.226, "c": 10.698}, "sites": [["La", "2g", 0, 0.5, 0.2313], ["Pd", "1a", 0, 0, 0], ["Pd", "1b", 0.5, 0.5, 0], ["Pd", "2g", 0, 0.5, 0.6501], ["Sn", "1c", 0.5, 0.5, 0.5], ["P", "1d", 0, 0, 0.5], ["P", "2g", 0, 0.5, 0.8721]], "relaxed_in": "r²SCAN", "before_relaxation": {"source": "a calculated one from the Alexandria database", "space_group": "P-4m2", "cell": {"a": 4.223, "c": 10.811}, "sites": [["La", "2g", 0, 0.5, 0.2304], ["Pd", "1a", 0, 0, 0], ["Pd", "1b", 0.5, 0.5, 0], ["Pd", "2g", 0, 0.5, 0.6519], ["Sn", "1c", 0.5, 0.5, 0.5], ["P", "1d", 0, 0, 0.5], ["P", "2g", 0, 0.5, 0.872]]}}, "notes_on_the_results": {"notes": ["Through its 6 P, La shares faces with 2 La, edges with 2 La, 9 Pd and 2 Sn, and corners with 8 La (La–P–La 130 to 139°), 10 Pd and 4 Sn. Through their 4 P, Pd1 and Pd2 each share edges with 4 La and 4 Pd, and corners with 8 La and 8 Pd (Pd–P–Pd 114 to 123°). Through its 3 P, Pd3 shares edges with 5 La and 2 Sn, and corners with 2 La, 10 Pd (Pd–P–Pd 106 to 123°) and 4 Sn. Through its 4 P, Sn shares edges with 4 La, 4 Pd and 4 Sn, and corners with 8 La, 8 Pd and 4 Sn (Sn–P–Sn 180°).", "The formation energy is relative to double hcp La, fcc Pd (ferromagnetic in r²SCAN, unlike the real metal; the moments lower that metal by about 10 meV per Pd atom), grey Sn and black P (measured enthalpies usually start from red P or else from white P, which lies higher).", "No lower state came from starting with parallel spins."]}, "run_times": {"relaxation_and_ground_state": ["The learned potential PET-MAD, first guess at the structure, which DFT may not use (10 atoms): 11 s on 4 vCPUs (AMD EPYC).", "r²SCAN single point, 5 runs (10 atoms): from 12 s (196 k-points, light settings) to 23 s (432 k-points) on 4 vCPUs (AMD EPYC), summing to 85 s.", "r²SCAN relaxation (10 atoms, 196 k-points, 6 steps): 36 s on 4 vCPUs (AMD EPYC).", "r²SCAN single point with band energies (10 atoms, 256 k-points, bands at 115 k-points): 7 s on 16 vCPUs (AMD EPYC).", "r²SCAN single point with density of states (10 atoms, 147 k-points, 1,176-point k-mesh for the density of states): 14 s on 16 vCPUs (AMD EPYC).", "r²SCAN+SOC single point with density of states (10 atoms, 147 k-points, 1,176-point k-mesh for the density of states): 32 s on 16 vCPUs (AMD EPYC).", "Together these used 23 vCPU-minutes."]}}